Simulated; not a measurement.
{"formula": "Sr3In2GeSi", "space_group": "Imm2", "property": "optical response and colour of a metal", "method": {"name": "r²SCAN", "program": "dft", "known_error": "In our tests on 21 metals, its reflectance near 633 nm missed the measured one by 4 percentage points in the median, but by 19 to 28 in copper, TiN and AuAl₂, and in an earlier test by 38 in VN."}, "notes": ["The spectrum is that of independent particles, without local fields or spin–orbit coupling. The free electrons' damping isn't calculated, but taken as 0.1 eV. The transitions between bands are smeared by 0.1 eV, and their lifetimes, which would smooth peaks and dips, are left out.", "A reflectance is a flat surface's at normal incidence, and the colour is that of its mirror reflection in daylight. They and ε are means over polarisations. The film is free-standing and has that mean ε, and the sunlight is AM1.5G. The sphere is far smaller than the wavelength, and a value for a range is a mean over photon energy.", "The lowest plasmon is taken as the first energy at which ε₁ rises through zero with an ε₂ under 2, or under 5 if that zero is sharp. The strongest peak of energy loss can lie far higher."], "values": {"unscreened_plasma_energy_of_free_electrons_eV": 2.41, "least_unscreened_plasma_energy_over_polarisations_eV": 0.92, "polarisation_of_plasmon_and_onset": "along a", "lowest_plasmon_eV": 0.67, "interband_onset_eV": 0.7, "width_of_clear_window_above_plasmon_eV": 0.03, "reflectance_percent": {"450 nm": 46, "550 nm": 44, "633 nm": 40, "650 nm": 41}, "permittivity_at_633_nm": {"ε1": 9.7, "ε2": 13}, "interband_ε2": {"0.5 eV": 6.2, "0.75 eV": 7.6, "1 eV": 11, "1.25 eV": 11, "1.5 eV": 12, "2 eV": 13, "3 eV": 13, "5 eV": 5.7}, "colour_CIELAB": {"L*": 72, "a*": -3, "b*": -3, "C*": 4}, "sunlight_absorbed_by_an_opaque_piece_percent": 58, "daylight_through_a_10_nm_film_percent": 27, "width_of_hyperbolic_range_eV": 0.31, "absorption_of_a_small_sphere_in_water_um2_per_um3": {"400 to 700 nm": 12, "700 to 1350 nm": 5.2}, "mean_interband_ε2_from_800_to_2500_nm": 9.8}, "structure": {"cell": {"a": 4.36, "b": 4.882, "c": 19.999}, "sites": [["Sr", "2a", 0, 0, 0], ["Sr", "2a", 0, 0, 0.3731], ["Sr", "2b", 0, 0.5, 0.6856], ["In", "2b", 0, 0.5, 0.1162], ["In", "2b", 0, 0.5, 0.2556], ["Ge", "2a", 0, 0, 0.835], ["Si", "2a", 0, 0, 0.5399]], "relaxed_in": "r²SCAN", "starting_structure": "a calculated one from the Open Quantum Materials Database"}, "ground_state": {"method": "r²SCAN", "program": "dft", "energy_above_hull_meV_per_atom": 53, "magnetic_order": "none"}, "notes_on_the_results": {"notes": ["The free electrons' plasma energy is 2.41 eV (3.0 along a, 2.7 along b and 0.9 along c). The plasmon is given for light polarised along a, where the crystal conducts best. With the transitions between bands, the lowest plasmon lies at 0.67 eV, where that polarisation's ε₁ rises through zero and ε₂, with the free electrons' part, is 3.8. With such a loss a zero counts only if its width is under a fifth of its energy, and this one's width is 0.11 eV, which depends on the assumed damping. By axis, the lowest plasmons are: 0.67 eV along a, none under 8 eV (a zero at 1.06 eV is too damped) along b and none under 8 eV (a zero at 0.16 eV is too damped) along c.", "Up to 8 eV, the mean ε₂ of the transitions between bands has a local peak of 18 at 2.4 eV. For light polarised along a, the ε₂ of the transitions between bands first reaches 1 at 0.70 eV. It stays under 1 from the plasmon up to 0.70 eV, which is a clear window of 0.03 eV, less than the transitions are smeared by.", "At 633 nm, by axis, ε is 12 + 15i along a, 7.8 + 7.3i along b and 9.1 + 17i along c. Depending on the polarisation, it reflects 44% along a, 32% along b and 46% along c, a contrast of 14 points.", "Between 0.5 and 5 eV, a small sphere of it in water absorbs with its most prominent peak at 1.00 eV, where its cross-section for each volume is 7.4 μm² per μm³ and ε is −1.2 + 4.5i for the polarisation that absorbs most. By 5 eV that cross-section has risen further, to 91. The sphere's plasmon needs ε₁ near −3.5 and a small ε₂.", "From 0.3 eV, the lowest energy that is looked at, to 0.61 eV the crystal is hyperbolic: ε₁ is negative for one polarisation and positive for another, and in both larger in size than ε₂. The loss matters least at 0.40 eV, where ε is −36 + 13i along a, −21 + 20i along b and 23 + 2.2i along c. Its upper end is set by the negative ε₁, and just beyond it ε is −3.8 + 4.3i along a."]}, "run_times": {"this_property": ["r²SCAN single point with independent-particle optics (7 atoms, 320 k-points, 160-point k-mesh for the optics, 111 bands, k·p interpolation between the k-points): 93 s on 4 vCPUs (AMD EPYC)."]}}